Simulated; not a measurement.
{"formula": "RbMnSeCl6", "space_group": "P1", "property": "band gap", "method": {"name": "HSE06, without phonons or spin–orbit coupling", "program": "dft", "known_error": "In our tests on 44 magnetic insulators of 3d metals, HSE06 missed the measured gap, mostly an edge of absorption, by 0.7 eV on average, and was usually too wide."}, "notes": ["The least direct gap is taken within one spin.", "HSE06's band edges were sought on its k-mesh, at points where the ground state's bands lie at or near their edges, and where its own levels pointed to a narrower gap. So a place that symmetry doesn't fix is usually taken from those bands, and is only rough.", "HSE06 can hold up moments and open a false gap in a compound that is really a metal, as many with one d electron or a mixed valence are.", "Coordinates of k are in the reciprocal axes of the conventional cell.", "The remaining notes are on the crystal's structure and ground state.", "r²SCAN+U+rVV10 can choose the wrong magnetic order, or give one to a crystal that really has none."], "caution": "The crystal's structure or ground state is in some doubt; see the notes after the results.", "structure": {"cell": {"a": 5.792, "b": 6.796, "c": 6.821, "alpha": 99.77, "beta": 90.56, "gamma": 102.97}, "sites": [["Rb", "1a", 0, 0, 0], ["Mn", "1a", 0.7956, 0.3853, 0.6931], ["Se", "1a", 0.7516, 0.7843, 0.4267], ["Cl", "1a", 0.5174, 0.1343, 0.7842], ["Cl", "1a", 0.4728, 0.8472, 0.2327], ["Cl", "1a", 0.5541, 0.4123, 0.4243], ["Cl", "1a", 0.9524, 0.4768, 1.008], ["Cl", "1a", 0.9987, 0.1276, 0.4931], ["Cl", "1a", 1.0811, 0.6503, 0.6137]], "relaxed_in": "r²SCAN+U+rVV10 (U = 1.7 eV on Mn)", "starting_structure": "a calculated one from the Alexandria database"}, "values": {"band_gap_eV": 1.35, "gap_type": "indirect", "valence_top_at": "near k = (−0.47, 0.14, 0.35)", "conduction_bottom_at": "zone-boundary point k = (0.5, −0.5, 0)", "least_direct_gap_eV": 1.38, "least_direct_gap_at": "near k = (−0.31, 0.3, 0.18)", "sizes_of_the_largest_moments_within_atomic_spheres_μB": {"Mn": 3.69}}, "ground_state": {"method": "r²SCAN+U+rVV10", "program": "dft", "energy_above_hull_meV_per_atom": 157, "band_gap_eV": 0.34, "magnetic_order": "ferromagnetic", "kind_of_order_is_decided_in_this_method": false}, "notes_on_the_results": {"notes": ["Both edges belong to the majority spin.", "The remaining notes are on the crystal's structure and ground state.", "The crystal's relaxation moved far from the starting structure.", "The magnetic order is undecided, since the lowest states are too close to rank with confidence."]}, "run_times": {"this_property": ["HSE06 single point with band energies (9 atoms, 36 k-points, bands at 8 k-points, spin-polarised): 70 s on 16 vCPUs (Intel Xeon)."]}}